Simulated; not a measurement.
{"formula": "LaRhPt2", "space_group": "R-3m", "property": "relaxed structure and formation energy", "method": {"name": "r²SCAN", "program": "our DFT code", "known_error": "On alloys and other crystals with few anions or none in our tests, it missed measured formation enthalpies by 0.05 eV per atom and volumes by 1.5% on average. Its competing phases and elements may have used any of our builds. Put on one zero, their energies agreed within 0.13 meV per atom in nine of ten, but about one magnetic run in fifty ended in another state."}, "notes": ["A learned potential took the relaxation's first steps, and DFT finished it. No distortion of lower symmetry was looked for, except any that an order of spins or orbitals brings, so the crystal may be unstable against one.", "The values with spin–orbit coupling rest on a further run, with no atom moved. All the others leave it out. In our tests on six compounds, our DFT code and VASP differed by 0.01 eV per atom on average in the coupling's effect on the formation energy.", "The hull is built from a list of measured and predicted phases of these elements, in the same method. Most of those were relaxed by a learned potential and then loosely by DFT, which in a few left the potential's cell as it was.", "In our tests the cohesive energies of 22 transition metals missed by 0.4 eV per atom on average, and a compound carries its elements' errors in proportion.", "The states at the Fermi level are averaged over about 0.1 eV.", "A label such as La1 counts that element's sites, in the structure's order.", "The formation energy is relative to double hcp La, fcc Rh and fcc Pt.", "Our list of phases has no other structure of this formula, so none was compared."], "structure": {"cell": {"a": 5.41, "c": 26.794}, "sites": [["La", "3a", 0, 0, 0], ["La", "6c", 0, 0, 0.1403], ["Rh", "3b", 0, 0, 0.5], ["Rh", "6c", 0, 0, 0.3323], ["Pt", "18h", 0.1658, 0.8342, 0.2511]], "relaxed_in": "r²SCAN", "before_relaxation": {"source": "a calculated one from the Open Quantum Materials Database", "space_group": "R-3m", "cell": {"a": 5.408, "c": 26.894}, "sites": [["La", "3a", 0, 0, 0], ["La", "6c", 0, 0, 0.1405], ["Rh", "3b", 0, 0, 0.5], ["Rh", "6c", 0, 0, 0.3323], ["Pt", "18h", 0.1657, 0.8343, 0.2506]]}}, "values": {"formation_energy_eV_per_atom": -0.889, "energy_above_hull_meV_per_atom": 16, "cohesive_energy_eV_per_atom": 6.07, "band_gap_eV": 0.0, "states_at_fermi_level_per_eV_per_atom": 0.66, "unenhanced_sommerfeld_coefficient_mJ_per_K2_per_mol_of_atoms": 1.56, "density_g_per_cm3": 13.91, "volume_Å3_per_atom": 18.86, "magnetic_order": "none", "formation_energy_with_spin_orbit_eV_per_atom": -0.878, "band_gap_with_spin_orbit_eV": 0.0, "states_at_fermi_level_with_spin_orbit_per_eV_per_atom": 0.62, "dimensions_of_bonding": 3, "is_polar": false, "nearest_neighbours_Å": {"Rh–Pt": 2.67, "La–Pt": 3.12, "La–Rh": 3.12}, "neighbours": {"La1": "6 Rh at 3.12 Å, 12 Pt at 3.49 Å and 2 La at 3.76 Å", "La2": "9 Pt (6 at 3.12 and 3 at 3.35 Å), 3 Rh at 3.20 Å and 4 La (3 at 3.43 and 1 at 3.76 Å)", "Rh1": "6 Pt at 2.75 Å and 6 La at 3.20 Å [icosahedron]", "Rh2": "6 Pt (3 at 2.67 and 3 at 2.73 Å), 3 La at 3.12 Å and 3 Rh at 3.12 Å", "Pt": "3 Rh (1 at 2.67, 1 at 2.73 and 1 at 2.75 Å), 4 Pt (2 at 2.69 and 2 at 2.72 Å) and 5 La (2 at 3.12, 1 at 3.35 and 2 at 3.49 Å) [icosahedron]"}, "lowest_mixture_of_other_formulas": [{"formula": "La2Rh3Pt4", "space_group": "P1", "share_of_atoms": 0.592, "formation_energy_eV_per_atom": -0.808, "structure_is_from": "our own calculations"}, {"formula": "La7Pt16", "space_group": "I-42m", "share_of_atoms": 0.303, "formation_energy_eV_per_atom": -1.148, "structure_is_by_analogy": true}, {"formula": "LaRh2Pt", "space_group": "R-3m", "share_of_atoms": 0.105, "formation_energy_eV_per_atom": -0.751, "structure_is_from": "OQMD"}], "energy_above_that_mixture_meV_per_atom": 16}, "notes_on_the_results": {"notes": ["The relaxed crystal is itself among the listed phases, one from OQMD.", "No lower state came from starting with parallel or opposed spins."]}, "run_times": {"relaxation_and_ground_state": ["The learned potential PET-MAD, first guess at the structure, which DFT may not use (12 atoms): 10 s on 4 vCPUs (Intel Xeon).", "Our DFT code, r²SCAN single point, 8 runs (12 atoms): from 9 s (200 k-points, light settings) to 31 s (196 k-points, spin-polarised, light settings) on 4 vCPUs, summing to 2.8 min.", "Our DFT code, r²SCAN single point, 3 runs (24 atoms, spin-polarised, light settings): from 18 s (98 k-points) to 33 s (100 k-points) on 16 vCPUs (AMD EPYC), summing to 80 s.", "Our DFT code, r²SCAN relaxation (12 atoms, 196 k-points, 6 steps): 12 s on 16 vCPUs (AMD EPYC).", "Our DFT code, r²SCAN single point with band energies (12 atoms, 242 k-points, bands at 98 k-points): 11 s on 16 vCPUs (AMD EPYC).", "Our DFT code, r²SCAN single point with density of states (12 atoms, 108 k-points, 864-point k-mesh for the density of states): 13 s on 16 vCPUs (AMD EPYC).", "Our DFT code, r²SCAN+SOC single point with density of states (12 atoms, 108 k-points, 864-point k-mesh for the density of states): 38 s on 16 vCPUs (AMD EPYC).", "Together these used 53 vCPU-minutes."]}}